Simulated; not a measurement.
{"formula": "TeI4", "space_group": "I4_1/amd", "property": "relaxed structure and ground state", "method": {"name": "PBEsol", "program": "dft", "in_general": "The crystal is relaxed with density functional theory in a plane-wave PAW code, using PBEsol, a GGA functional, with spin. DFT starts from a learned potential's guess (PET-MAD or PET-OMat) where that lies near the starting structure, and from the starting structure too where the guess goes far. A few collinear magnetic orders are tried wherever a moment survives, and the relaxation keeps the starting symmetry unless such an order lowers it. All this is at 0 K, for perfectly ordered crystals, without zero-point energy, spin–orbit coupling, a Hubbard U or long-range dispersion forces.", "caveats": ["Spin–orbit coupling, which is left out, may narrow this gap. In our tests on 207 iodides, pooled over methods from PBE and r²SCAN to hybrids and G₀W₀, it took 0.2 eV off the gap in the median, and up to 0.5."]}, "structure": {"origin_choice": 2, "cell": {"a": 16.8, "c": 11.666}, "sites": [["Te", "16h", 0, 0.1112, 0.2287], ["I", "16h", 0, 0.121, 0.5043], ["I", "16h", 0, 0.1269, -0.0077], ["I", "32i", 0.124, 0.0011, 0.2394]], "relaxed_in": "PBEsol", "starting_structure": "a calculated one from the Materials Project", "before_relaxation": {"space_group": "I4_1/amd", "origin_choice": 2, "cell": {"a": 17.337, "c": 12.095}, "sites": [["Te", "16h", 0, 0.1116, 0.23], ["I", "16h", 0, 0.124, 0.5014], ["I", "16h", 0, 0.1259, 0.0015], ["I", "32i", 0.1201, 0.0045, 0.2399]]}}, "values": {"volume_Å3_per_atom": 41.16, "density_g_per_cm3": 5.13, "formation_energy_eV_per_atom": -0.093, "band_gap_eV": 1.48, "least_direct_gap_eV": 1.51, "magnetic_order": "none"}, "notes_on_the_results": {"notes": ["Relaxed TeI₄: space group I4_1/amd, 40 atoms in the primitive cell, 41.16 Å³ per atom, 5.13 g/cm³", "Neighbours: Te has 6 I (3 at 2.77 to 2.79 and 3 at 3.19 to 3.22 Å). I1 has 3 Te (2 at 3.19 and 1 at 3.22 Å). I2 has 1 Te at 2.77 Å. I3 has 1 Te at 2.79 Å.", "The strongest bonds, judged by their lengths, form separate Te₄I₁₆ groups, and the shortest contact between those is I–I at 4.00 Å.", "Formation energy: −0.093 eV per atom, from trigonal Te (space group P3_121) and solid I₂ (space group Cmce).", "Magnetism: no moments survive from a start with parallel spins.", "Band gap (PBEsol): 1.48 eV, indirect, from the zone-boundary point k = (0.5, 0, 0.5) to a point near k = (1, 0, 0.11). At their nearest, the two edges' k-points lie 0.28 Å⁻¹ apart. The least direct gap is 1.51 eV, at a point near k = (1, 0, 0.07). Spin–orbit coupling, which is left out, may narrow this gap. In our tests on 207 iodides, pooled over methods from PBE and r²SCAN to hybrids and G₀W₀, it took 0.2 eV off the gap in the median, and up to 0.5. Here k is in the reciprocal axes of the conventional cell."]}, "run_times": {"this_calculation": ["The learned potential PET-MAD, first guess at the structure, which DFT may not use (40 atoms): 12 s on 4 vCPUs (AMD EPYC).", "PBEsol single point (40 atoms, 2×2×2 k-mesh, spin-polarised): 62 s on 4 vCPUs (AMD EPYC).", "PBEsol relaxation, 2 runs (40 atoms): 32 s (45 k-points, 2 steps) and 34 s (2×2×2 k-mesh, 7 steps) on 16 vCPUs (AMD EPYC).", "PBEsol single point with band energies, 4 runs (40 atoms, 2×2×2 k-mesh): from 34 s (bands at 30 k-points) to 1.8 min (bands at 60 k-points) on 16 vCPUs, summing to 4.3 min.", "PBEsol single point with band energies (40 atoms, 2×2×2 k-mesh, bands at 1 k-point): 23 s on 4 vCPUs (AMD EPYC).", "Together these used 93 vCPU-minutes."]}}